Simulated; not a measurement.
{"formula": "PbS", "space_group": "P6_3/m", "property": "refractive index and optical absorption", "method": {"name": "r²SCAN with spin–orbit coupling, by independent particles, with the shift that would give HSE06's gap without the coupling, and without excitons, local fields or phonons", "program": "dft", "known_error": "In our tests it missed 15 measured gaps of compounds of Tl, Pb or Bi by 0.4 eV on average, mostly too low, and eight refractive indices were 4% too high."}, "notes": ["Each transition is smeared by 0.1 eV, which limits how well an onset is placed.", "Local fields would lower the index and the absorption most for light polarised perpendicular to its chains.", "The remaining notes are on the crystal's structure and ground state.", "Without spin–orbit coupling, the gap in r²SCAN+rVV10 of a compound of Pb, Bi or Po can be far wider than the real one, as it is in PbTe and Bi₂Te₃.", "With spin–orbit coupling a gap in r²SCAN+rVV10 is usually too narrow, so it needn't be nearer the real one than the gap without."], "caution": "Some of these results are doubtful; see the notes after them.", "values": {"refractive_index_at_long_wavelengths": 3.28, "electronic_permittivity": 10.7, "refractive_index_at_589_nm": 4.03, "refractive_index_at_589_nm_by_polarisation": {"across c": 3.92, "along c": 4.24}, "birefringence_at_long_wavelengths": 0.35, "birefringence_at_589_nm": 0.32, "abbe_number": null, "onset_of_direct_absorption_at_1_per_μm_eV": 1.69, "onset_above_band_gap_eV": 0.11, "onset_of_direct_absorption_at_10_per_μm_eV": 1.88, "direct_absorption_at_589_nm_per_μm": 20, "efficiency_of_an_ideal_solar_cell_0.5_μm_thick_by_direct_absorption_percent": 26.7}, "measured": ["Measured on PbS (Fm-3m): electronic permittivity 17 (298 K).", "Measured on PbS (cubic, Fm-3m): electronic permittivity 17.", "Measured on PbS (NaCl type, Fm-3m): electronic permittivity 18.5.", "Measured on PbS (Fm-3m): refractive index 3.9 (at 589 nm).", "Measured on PbS (Fm-3m): refractive index 4 (at 1000 nm).", "Measured on PbS (Fm-3m): refractive index 4.19 (at 6000 nm).", "Measured on PbS (Fm-3m): refractive index 4.3 (at 632 nm, 298 K).", "Measured on PbS (Fm-3m): refractive index 4.29 (at 619.9 nm).", "Measured on PbS (Fm-3m): refractive index 3.88 (at 413.3 nm)."], "structure": {"cell": {"a": 8.304, "c": 5.896}, "sites": [["Pb", "6h", 0.075, 0.377, 0.25], ["S", "6h", 0.3422, 0.2625, 0.25]], "relaxed_in": "r²SCAN+rVV10", "starting_structure": "a calculated one from the Alexandria database"}, "ground_state": {"method": "r²SCAN+rVV10", "program": "dft", "energy_above_hull_meV_per_atom": 131, "magnetic_order": "none"}, "notes_on_the_results": {"notes": ["Every transition is moved up by 0.34 eV, which without the coupling would make the least direct gap 2.26 eV, as in HSE06. The coupling narrows r²SCAN's least direct gap by 0.57 eV, to 1.35 eV, which the shift makes 1.69 eV. It narrows r²SCAN's band gap by 0.39 eV, and the same change turns the 1.97 eV in HSE06 into 1.58 eV.", "The polarisations' onsets lie close together: their spread, from where one reaches 1 per μm to where all do, is 0.01 eV.", "Up to 9 eV, the mean ε₂, smoothed by 0.1 eV, has a peak of 17 at 3.8 eV.", "Light of 589 nm lies above the direct gap, so the index there is the real part of a complex one, which we haven't tested and which can change fast with the wavelength. The mean index rises by 0.0442 from 656 to 486 nm, for an Abbe number of 68.2, which doesn't count, since the crystal absorbs at or near those wavelengths.", "Sunlight (AM1.5G) offers 26.3 mA/cm² above the band gap of 1.58 eV, of which a film 500 nm thick on a mirror, with no reflection at its front, absorbs 22.8 by direct transitions. With only the radiative loss of a perfect absorber with that gap, a film's efficiency would be 26.7%.", "Without the coupling, by the same functional and shift, absorption would reach 1 per μm at 2.26 eV, which is 0.29 eV above its band gap of 1.97 eV; the index at 589 nm would be 3.84; a film's efficiency would be 14.6%.", "The remaining notes are on the crystal's structure and ground state.", "The crystal's relaxation moved far from the starting structure.", "The crystal lies 131 meV per atom above another structure of this formula, a measured one (COD 9013402) in space group Fm-3m."]}, "run_times": {"this_property": ["r²SCAN single point, 2 runs (12 atoms): 6 s (36 k-points) and 11 s (175 k-points) on 4 vCPUs.", "r²SCAN single point with band energies, 2 runs (12 atoms, 36 k-points): 6 s (bands at 56 k-points) and 7 s (bands at 53 k-points) on 16 vCPUs (AMD EPYC).", "r²SCAN single point with band energies, 2 runs (12 atoms, 36 k-points): 10 s (bands at 14 k-points) and 14 s (bands at 39 k-points) on 4 vCPUs (AMD EPYC).", "HSE06 single point with band energies (12 atoms, 36 k-points, bands at 6 k-points): 27 s on 16 vCPUs (AMD EPYC).", "r²SCAN+SOC single point with band energies (12 atoms, 36 k-points, with a search for the band edges over many further k-points): 14 s on 16 vCPUs (AMD EPYC).", "r²SCAN+SOC single point with independent-particle optics (12 atoms, 45 k-points, 2,880-point k-mesh for the optics, 246 bands): 6.5 min on 16 vCPUs (AMD EPYC).", "r²SCAN single point with independent-particle optics (12 atoms, 45 k-points, 2,880-point k-mesh for the optics, 123 bands): 42 s on 16 vCPUs (AMD EPYC).", "r²SCAN single point with independent-particle optics (12 atoms, 80 k-points, 123 bands, k·p interpolation between the k-points): 39 s on 4 vCPUs (AMD EPYC).", "Together these used 2.2 vCPU-hours."]}}